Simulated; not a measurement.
{"formula": "Ba2SrPd9", "space_group": "R-3m", "property": "relaxed structure and formation energy", "method": {"name": "r²SCAN", "program": "dft", "known_error": "On alloys and other crystals with few anions or none in our tests, it missed measured formation enthalpies by 0.05 eV per atom and volumes by 1.5% on average. Its competing phases and elements may have used any of our builds. Put on one zero, their energies agreed within 0.13 meV per atom in nine of ten, but about one magnetic run in fifty ended in another state."}, "notes": ["A learned potential took the relaxation's first steps, and DFT finished it. No distortion of lower symmetry was looked for, except any that an order of spins or orbitals brings, so the crystal may be unstable against one.", "The hull is built from a list of measured and predicted phases of these elements, in the same method. Most of those were relaxed by a learned potential and then loosely by DFT, which in a few left the potential's cell as it was.", "In our tests the cohesive energies of 22 transition metals missed by 0.4 eV per atom on average, and a compound carries its elements' errors in proportion.", "The states at the Fermi level are averaged over about 0.1 eV.", "A label such as Pd1 counts that element's sites, in the structure's order.", "The formation energy is relative to bcc Ba, fcc Sr (ferromagnetic in r²SCAN, unlike the real metal; the moments lower that metal by about 8 meV per Sr atom) and fcc Pd (ferromagnetic in r²SCAN, unlike the real metal; the moments lower that metal by about 10 meV per Pd atom).", "Our list of phases has no other structure of this formula, so none was compared."], "caution": "Some of these results are doubtful; see the notes after them.", "values": {"formation_energy_eV_per_atom": -0.509, "energy_above_hull_meV_per_atom": 13, "cohesive_energy_eV_per_atom": 4.07, "band_gap_eV": 0.0, "states_at_fermi_level_per_eV_per_atom": 0.79, "unenhanced_sommerfeld_coefficient_mJ_per_K2_per_mol_of_atoms": 1.86, "density_g_per_cm3": 9.11, "volume_Å3_per_atom": 20.04, "magnetic_order": "ferromagnetic", "kind_of_order_is_decided_in_this_method": false, "net_moment_μB_per_formula_unit": 0.69, "dimensions_of_bonding": 3, "is_polar": false, "nearest_neighbours_Å": {"Pd–Pd": 2.71, "Ba–Pd": 3.19, "Sr–Pd": 3.19}, "neighbours": {"Ba": "12 Pd (6 at 3.19, 3 at 3.27 and 3 at 3.47 Å), 3 Ba at 3.52 Å and 1 Sr at 3.81 Å", "Sr": "18 Pd (6 at 3.19 and 12 at 3.54 Å) and 2 Ba at 3.81 Å", "Pd1": "6 Pd at 2.83 Å and 6 Ba at 3.27 Å [icosahedron]", "Pd2": "9 Pd (3 at 2.71, 3 at 2.75 and 3 at 3.19 Å) and 3 Sr at 3.19 Å", "Pd3": "7 Pd at 2.71 to 2.83 Å, 3 Ba (2 at 3.19 and 1 at 3.47 Å) and 2 Sr at 3.54 Å [icosahedron]"}, "lowest_mixture_of_other_formulas": [{"formula": "BaPd3", "space_group": "R-3m", "share_of_atoms": 0.5, "formation_energy_eV_per_atom": -0.511, "structure_is_from": "OQMD"}, {"formula": "BaSr2Pd9", "space_group": "R-3m", "share_of_atoms": 0.5, "formation_energy_eV_per_atom": -0.534, "structure_is_from": "OQMD"}], "energy_above_that_mixture_meV_per_atom": 13}, "structure": {"cell": {"a": 5.52, "c": 27.337}, "sites": [["Ba", "6c", 0, 0, 0.1394], ["Sr", "3a", 0, 0, 0], ["Pd", "3b", 0, 0, 0.5], ["Pd", "6c", 0, 0, 0.3325], ["Pd", "18h", 0.1666, 0.8334, 0.2523]], "relaxed_in": "r²SCAN", "before_relaxation": {"source": "a calculated one from the Alexandria database", "space_group": "R-3m", "cell": {"a": 5.589, "c": 27.626}, "sites": [["Ba", "6c", 0, 0, 0.1393], ["Sr", "3a", 0, 0, 0], ["Pd", "3b", 0, 0, 0.5], ["Pd", "6c", 0, 0, 0.3326], ["Pd", "18h", 0.1666, 0.8334, 0.2524]]}}, "notes_on_the_results": {"notes": ["The relaxed crystal is itself among the listed phases, one from Alexandria.", "The magnetic order is undecided, since the lowest states are too close to rank with confidence. DFT often gives a metal weak moments that the real one lacks, so this one's may not be real."]}, "run_times": {"relaxation_and_ground_state": ["The learned potential PET-MAD, first guess at the structure, which DFT may not use (12 atoms): 9 s on 4 vCPUs (Intel Xeon).", "r²SCAN single point, 8 runs (12 atoms): from 13 s (196 k-points, light settings) to 54 s (196 k-points, spin-polarised, light settings) on 4 vCPUs (AMD EPYC), summing to 3.7 min.", "r²SCAN single point, 3 runs (12 atoms, spin-polarised): from 16 s (392 k-points) to 34 s (196 k-points, light settings) on 16 vCPUs (AMD EPYC), summing to 70 s.", "r²SCAN relaxation, 2 runs (12 atoms, 5 steps): 10 s (196 k-points) and 13 s (392 k-points) on 16 vCPUs (AMD EPYC).", "r²SCAN single point with band energies (12 atoms, 392 k-points, bands at 98 k-points, spin-polarised): 28 s on 16 vCPUs (AMD EPYC).", "Together these used 48 vCPU-minutes."]}}